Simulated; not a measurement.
{"formula": "La2Rh4GaGe3", "space_group": "P-4m2", "property": "electron–phonon coupling and superconductivity", "method": {"name": "Harmonic phonons and their coupling to the electrons by linear response in r²SCAN, without spin–orbit coupling, and then the isotropic Eliashberg equations, with an assumed μ* of 0.13, the conventional value (arXiv:cond-mat/9604124), which we take at the phonons' root mean square energy", "program": "dft", "known_error": "In our tests on 39 superconductors it gave 0.3 to 5.5 times the measured transition temperature, and typically 1.3 times, on 20 its λ was typically 1.5 times the value inferred from experiment, and a few metals that hardly superconduct, or don't, got transitions of up to 12 K."}, "notes": ["The mesh of phonons stands for a supercell 12 Å wide. The electrons' smearing of 0.4 eV, with which the phonons were calculated, can hide a weak charge-density wave. For the sums over the Fermi surface, the phonons and their coupling were interpolated onto a much denser mesh.", "Our own script gets the gap at 0 K, which is Δ and not 2Δ, from the isotropic transition by Mitrović's fit, the coherence length from that gap, and the penetration depth from λ and the plasma energy, as means over directions for a crystal without defects."], "structure": {"cell": {"a": 4.276, "c": 10.172}, "sites": [["La", "2g", 0, 0.5, 0.2537], ["Rh", "1a", 0, 0, 0], ["Rh", "1b", 0.5, 0.5, 0], ["Rh", "2g", 0, 0.5, 0.6299], ["Ga", "1c", 0.5, 0.5, 0.5], ["Ge", "1d", 0, 0, 0.5], ["Ge", "2g", 0, 0.5, 0.8731]], "relaxed_in": "r²SCAN", "starting_structure": "a calculated one from the Alexandria database"}, "values": {"electron_phonon_coupling_lambda": 0.85, "lambda_by_the_element_that_moves": {"La": 0.22, "Rh": 0.36, "Ga": 0.09, "Ge": 0.18}, "three_lowest_branches_share_of_lambda_percent": 46, "most_strongly_coupled_share_of_the_zone_that_gives_half_of_lambda_percent": 44, "superconducting_temperature_K": 4.3, "superconducting_temperature_at_other_mu_star_K": {"0.10": 5.4, "0.16": 3.3}, "superconducting_temperature_anisotropic_K": 4.5, "superconducting_temperature_by_mcmillans_formula_K": 4.7, "superconducting_temperature_by_allen_and_dynes_formula_K": 4.9, "superconducting_gap_meV": 0.69, "gap_spread_percent": 43, "london_penetration_depth_nm": 72, "coherence_length_nm": 65, "sommerfeld_coefficient_with_phonon_enhancement_mJ_per_K2_per_mol_of_formula_units": 27, "states_of_both_spins_at_fermi_level_per_eV_per_atom": 0.63, "plasma_energy_eV": 3.7, "root_mean_square_fermi_speed_1e6_m_per_s": 0.4, "coupling_weighted_logarithmic_mean_phonon_energy_meV": 9.2, "coupling_weighted_root_mean_square_phonon_energy_meV": 12, "lambda_times_mean_square_phonon_energy_meV2": 130, "phonon_energy_below_which_half_of_lambda_lies_meV": 8.5, "highest_phonon_energy_meV": 30}, "ground_state": {"method": "r²SCAN", "program": "dft", "energy_above_hull_meV_per_atom": 16, "magnetic_order": "none"}, "notes_on_the_results": {"notes": ["The anisotropic transition temperature is from equations that let the gap vary over the Fermi surface, and follow the density of states away from the Fermi level. At a quarter of that temperature, the middle 90% of the states at the Fermi level have gaps of 0.51 to 0.81 meV, a spread of 43% of their mean.", "With an eighth of the points on the mesh for the Fermi surface, λ comes out within 1%, and the transition within 0.1 K. The full mesh's density of states is within 3% of the converged one. The phonons' own mesh wasn't refined. At q = (0, 0, 0.5), q = (0.5, 0, 0.5) and q = (0.5, 0.5, 0.5) in the reciprocal axes of the cell that is given, where a distortion would double the primitive cell, the phonons are merely interpolated, so an instability there could be missed."]}, "run_times": {"this_property": ["r²SCAN single point, 2 runs (10 atoms): 16 s (64 k-points) and 33 s (486 k-points) on 4 vCPUs (Intel Xeon).", "r²SCAN relaxation (10 atoms, 196 k-points, 2 steps): 40 s on 4 vCPUs (Intel Xeon).", "r²SCAN DFPT electron–phonon coupling with its ground state, Boltzmann resistivity and Eliashberg equations (10 atoms, 216 k-points, 8-point q-mesh, 4,096-point fine k- and q-mesh): 36 min on 60 vCPUs (Intel Xeon).", "Together these used 36 vCPU-hours."]}}